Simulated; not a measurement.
{"material": "amorphous As₃₁Sb₁₅Si₁₃Te₄₁", "family": "chalcogenide glasses", "design": {"Ge": 0, "As": 31, "Sb": 15, "Si": 13, "Ga": 0, "chalcogens": {"Te": 100}}, "nominal_atomic_percent": {"As": 31, "Sb": 15, "Si": 13, "Te": 41.0}, "method": "One small cell of this glass, which a learned potential quenched from the melt. r²SCAN-D3 in the DFT code relaxed the atoms without spin, in a cell whose volume the potential had set, and HSE06 was run on the result. A gap lies between a cell's highest filled and lowest empty levels at Γ. The gap without tail states leaves about four orbitals per hundred atoms out of each band. The formation energy is from the elements' crystals, with no correction. The quench is many orders of magnitude faster than any real melt's, and the glass has no hydrogen or pores, so a deposited film may be denser or lighter. This composition may crystallise or unmix when it is really melted. In tests r²SCAN-D3 lowered the potential's resting cells by 20 to 75 meV/atom, so the potential's structures are approximate. No glass with Sb and without Ge was compared with measurements. In such selenides this potential has given Sb four Se at 2.72 Å, where measured Ge–Ga–Sb–Se glasses have three at 2.58 Å, so this network may be its artefact.", "check_against_measurements": "None of these values has been checked against measurements.", "atoms_in_the_cell": {"As": 26, "Sb": 12, "Si": 11, "Te": 34}, "shows_crystalline_order": false, "formation_energy_ev_per_atom": 0.057, "r2scan_gap_ev": 0.307, "r2scan_gap_without_tail_states_ev": 1.033, "hse06_gap_ev": 0.52, "hse06_gap_without_tail_states_ev": 1.323, "relaxation": {"converged": true, "steps": 18, "energy_change_ev": -2.757, "largest_force_left_ev_per_angstrom": 0.059}, "structure_from_the_learned_potential": {"cubic_cell_side_angstrom": 13.813, "positions_angstrom": {"As": [[13.674, 2.062, 2.902], [3.453, 2.141, 2.184], [12.052, 1.294, 13.046], [7.888, 9.769, 2.796], [12.562, 8.516, 3.815], [8.341, 6.652, 0.416], [3.055, 7.875, 5.242], [0.488, 6.933, 0.961], [8.844, 7.449, 2.693], [3.206, 8.72, 12.199], [8.788, 0.032, 6.075], [1.639, 1.645, 11.337], [8.982, 3.263, 13.313], [1.893, 0.914, 3.62], [10.982, 8.544, 1.838], [7.196, 12.003, 5.387], [11.475, 6.615, 4.906], [0.587, 1.917, 13.581], [10.103, 10.812, 2.367], [5.329, 0.519, 7.928], [7.199, 4.45, 0.849], [5.054, 8.748, 3.99], [9.484, 12.569, 8.138], [6.089, 7.606, 10.115], [4.201, 6.509, 8.907], [13.118, 4.932, 0.068]], "Sb": [[5.442, 2.186, 4.045], [0.93, 13.436, 1.214], [12.839, 0.748, 8.211], [10.953, 10.444, 4.909], [9.856, 7.409, 9.944], [7.361, 2.088, 7.123], [4.142, 0.091, 0.518], [12.111, 8.795, 13.067], [4.315, 11.58, 2.32], [3.348, 2.314, 8.193], [1.59, 12.812, 10.549], [13.412, 4.6, 4.609]], "Si": [[1.985, 6.779, 12.901], [5.085, 7.254, 12.237], [10.665, 2.345, 0.937], [12.017, 0.975, 4.184], [6.304, 7.813, 0.315], [6.063, 0.138, 10.14], [7.687, 1.32, 13.058], [4.477, 8.094, 7.15], [8.389, 0.01, 9.855], [2.54, 7.86, 10.022], [12.338, 6.858, 7.087]], "Te": [[1.686, 10.426, 2.47], [9.882, 0.766, 2.786], [0.828, 5.802, 6.968], [4.255, 10.368, 8.221], [9.844, 9.788, 11.732], [12.626, 12.524, 10.173], [11.284, 6.201, 12.279], [11.332, 4.599, 1.954], [4.687, 12.877, 4.879], [12.16, 9.082, 8.215], [1.645, 10.097, 5.262], [1.655, 0.246, 7.244], [9.072, 13.185, 12.183], [3.884, 5.078, 12.797], [7.626, 4.087, 3.396], [12.881, 12.539, 4.991], [4.692, 6.994, 2.066], [6.581, 7.639, 5.86], [3.722, 3.741, 5.767], [1.374, 11.384, 12.989], [11.349, 2.631, 5.989], [0.727, 6.268, 10.748], [5.708, 2.15, 11.656], [1.458, 9.653, 8.605], [9.135, 2.343, 9.362], [13.521, 2.81, 10.003], [4.967, 12.092, 11.36], [1.687, 5.493, 2.818], [6.857, 0.367, 1.435], [6.841, 10.253, 0.41], [12.09, 12.753, 0.425], [7.298, 11.104, 7.873], [10.917, 5.189, 8.327], [7.69, 5.645, 10.624]]}}, "structure_relaxed_by_dft": {"cubic_cell_side_angstrom": 13.813, "positions_angstrom": {"As": [[0.205, 2.265, 3.155], [3.703, 2.261, 2.423], [12.49, 1.26, 13.169], [7.841, 9.687, 2.483], [12.442, 8.67, 3.672], [8.243, 6.469, 0.16], [3.151, 7.849, 5.241], [0.092, 7.139, 0.645], [8.861, 7.387, 2.377], [3.048, 8.803, 12.19], [8.771, 13.732, 6.195], [1.985, 1.54, 11.753], [9.141, 2.971, 13.38], [2.144, 1.045, 3.916], [10.921, 8.564, 1.616], [7.288, 11.925, 5.236], [11.336, 6.793, 4.781], [0.907, 1.921, 0.2], [10.039, 10.797, 2.065], [5.343, 0.752, 8.017], [7.326, 4.223, 0.79], [5.198, 8.667, 3.988], [9.357, 12.42, 8.227], [5.838, 7.378, 10.24], [3.929, 6.596, 8.884], [13.05, 4.918, 13.798]], "Sb": [[5.698, 2.182, 4.237], [1.251, 13.435, 1.685], [12.872, 1.308, 8.623], [10.929, 10.561, 4.942], [8.868, 7.146, 8.798], [7.512, 2.098, 7.132], [4.293, 0.098, 0.869], [11.673, 8.402, 12.438], [4.599, 11.469, 2.591], [3.591, 2.733, 8.309], [1.514, 12.832, 10.786], [13.265, 4.827, 4.515]], "Si": [[1.659, 6.923, 12.662], [4.724, 7.118, 12.294], [10.929, 2.29, 0.957], [12.254, 1.121, 4.321], [6.16, 7.569, 0.266], [5.951, 0.192, 10.256], [7.799, 1.051, 13.24], [4.515, 8.152, 7.163], [8.275, 13.687, 9.927], [2.416, 8.14, 9.942], [12.264, 7.165, 6.913]], "Te": [[1.985, 10.309, 2.49], [10.338, 0.538, 2.702], [0.713, 6.029, 6.937], [4.708, 10.414, 8.294], [9.476, 9.066, 10.886], [12.527, 12.882, 10.215], [11.119, 5.69, 12.196], [11.394, 4.57, 2.024], [4.762, 12.654, 5.167], [11.949, 9.514, 7.632], [1.662, 9.983, 5.233], [1.762, 0.579, 7.842], [9.06, 12.939, 12.195], [3.333, 5.027, 12.742], [7.717, 4.068, 3.354], [12.901, 12.665, 5.311], [4.775, 6.817, 2.223], [6.639, 7.451, 5.943], [3.918, 3.878, 5.753], [0.555, 11.279, 13.085], [11.202, 2.872, 5.767], [0.256, 6.911, 10.506], [5.938, 2.131, 11.898], [1.844, 10.09, 8.489], [9.298, 2.115, 9.341], [0.055, 2.968, 10.764], [4.742, 12.197, 11.387], [1.349, 6.246, 2.717], [7.021, 0.063, 1.65], [6.743, 9.993, 0.102], [12.31, 12.626, 0.805], [7.767, 10.433, 7.437], [11.016, 5.466, 8.347], [7.367, 5.241, 10.224]]}}, "run_times": ["a learned potential's quench at 0.5 K/ps in LAMMPS, 4 melts to a run, 4 runs (400 atoms): 4,798 to 4,850 s each on 4 vCPUs (AMD EPYC).", "a learned potential's quench of 6 small cells in LAMMPS (78 atoms): 262 s on 4 vCPUs (AMD EPYC).", "r²SCAN-D3 relaxation, 6 runs (78 to 83 atoms): 118 to 319 s each on 16 vCPUs (AMD EPYC).", "r²SCAN-D3 single point, 6 runs (78 to 83 atoms): 8 to 22 s each on 16 vCPUs (AMD EPYC, Intel Xeon).", "HSE06 single point, 6 runs (78 to 83 atoms): 31 to 44 s each on 16 vCPUs (AMD EPYC)."]}